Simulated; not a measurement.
{"formula": "Ba8AuSb5", "space_group": "I-4", "property": "band gap under pressure", "method": {"name": "r²SCAN+rVV10, from cells of slightly less and more volume with the shape and atoms relaxed, at 0 K", "program": "dft", "known_error": "In our tests of r²SCAN on nine mostly stiff crystals without moments, the gap's dE/d ln V was on average 1.0 eV from the measured one and its dE/dP 7 meV per GPa, though a soft crystal's error per GPa can be many times that."}, "notes": ["The slopes leave out spin–orbit coupling, which can change them.", "The remaining notes are on the crystal's structure and ground state.", "Without spin–orbit coupling, a narrow gap in r²SCAN+rVV10 of a compound of Sb, Te, Hg or Tl can be too wide as well as too narrow.", "With spin–orbit coupling a gap in r²SCAN+rVV10 is usually too narrow, so it needn't be nearer the real one than the gap without."], "caution": "Some of these results are doubtful; see the notes after them.", "structure": {"cell": {"a": 10.411, "c": 10.387}, "sites": [["Ba", "8g", 0.0737, 0.1814, 0.3108], ["Ba", "8g", 0.0754, 0.3285, 0.9495], ["Au", "2a", 0, 0, 0], ["Sb", "2c", 0, 0.5, 0.25], ["Sb", "8g", 0.1285, 0.2518, 0.6286]], "relaxed_in": "r²SCAN+rVV10", "starting_structure": "a calculated one from the Alexandria database"}, "values": {"gap_slope_with_pressure_meV_per_GPa": -33.9, "gap_slope_with_log_volume_eV": 0.98, "least_direct_gap_slope_with_log_volume_eV": 1.14, "hydrostatic_bulk_modulus_GPa": 28.9}, "ground_state": {"method": "r²SCAN+rVV10", "program": "dft", "energy_above_hull_meV_per_atom": 0, "band_gap_eV": 0.91, "band_gap_with_spin_orbit_eV": 0.65, "magnetic_order": "none"}, "notes_on_the_results": {"notes": ["With 2% less and more volume (steps of 0.02 in ln V), and the shape and atoms relaxed, the pressure changes by +0.60 and −0.55 GPa, which is a bulk modulus of 28.9 GPa. Each 1% of volume changes a by 0.33% and c by 0.35%.", "The r²SCAN+rVV10 gap changes by −20 meV when squeezed and by +19 meV when stretched, so dE/d ln V is 0.98 eV and dE/dP is −33.9 meV per GPa.", "The least direct gap changes by −23 meV when squeezed and by +23 meV when stretched, so its dE/d ln V is 1.14 eV and its dE/dP is −39.6 meV per GPa.", "A slope of under 1 eV in the volume is within the method's error, so even its sign is unsure."]}, "run_times": {"this_property": ["r²SCAN+rVV10 relaxation in a fixed cell, 5 runs (14 atoms, 4×4×4 k-mesh, 3 steps): 21 to 35 s each on 16 vCPUs (AMD EPYC), summing to 2.2 min.", "r²SCAN+rVV10 single point with band energies, 3 runs (14 atoms, 45 k-points, bands at 11 k-points): 10 to 13 s each on 16 vCPUs (AMD EPYC), summing to 34 s.", "Together these used 44 vCPU-minutes."]}}